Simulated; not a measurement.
{"formula": "LiPd2Ge", "space_group": "Fm-3m", "property": "relaxed structure and ground state", "method": {"name": "optB88-vdW", "program": "VASP 6.6.1", "in_general": "The crystal is relaxed with density functional theory in VASP, a plane-wave PAW code, using optB88-vdW, a nonlocal van der Waals functional, with spin. DFT starts from a learned potential's guess (PET-MAD or PET-OMat) where that lies near the starting structure, and from the starting structure too where the guess goes far. A few collinear magnetic orders are tried wherever a moment survives, and the relaxation keeps the starting symmetry unless such an order lowers it. All this is at 0 K, for perfectly ordered crystals, without zero-point energy, spin–orbit coupling or a Hubbard U. VASP gives the energies, forces and stresses, and our own optimiser moves the atoms and the cell, with the stress corrected for the finite cutoff."}, "structure": {"cell": {"a": 6.079}, "sites": [["Li", "4a", 0, 0, 0], ["Pd", "8c", 0.25, 0.25, 0.25], ["Ge", "4b", 0.5, 0.5, 0.5]], "relaxed_in": "optB88-vdW", "starting_structure": "a calculated one from the Materials Project", "before_relaxation": {"space_group": "Fm-3m", "cell": {"a": 6.024}, "sites": [["Li", "4a", 0, 0, 0], ["Pd", "8c", 0.25, 0.25, 0.25], ["Ge", "4b", 0.5, 0.5, 0.5]]}}, "values": {"volume_Å3_per_atom": 14.04, "density_g_per_cm3": 8.65, "formation_energy_eV_per_atom": -0.584, "band_gap_eV": 0.0, "magnetic_order": "none"}, "notes_on_the_results": {"notes": ["Relaxed LiPd₂Ge: space group Fm-3m, 4 atoms in the primitive cell, 14.04 Å³ per atom, 8.65 g/cm³", "Neighbours: Li has 8 Pd at 2.63 Å and 6 Ge at 3.04 Å. Pd has 4 Ge at 2.63 Å, 4 Li at 2.63 Å and 6 Pd at 3.04 Å. Ge has 8 Pd at 2.63 Å and 6 Li at 3.04 Å.", "Formation energy: −0.584 eV per atom, from bcc Li (space group Im-3m), fcc Pd (space group Fm-3m, ferromagnetic in optB88-vdW, unlike the real metal) and Ge (space group Fd-3m).", "Magnetism: no moments. No lower state came from starting with parallel or opposed spins.", "Band gap (optB88-vdW): none, so it is a metal. The density of states at the Fermi level, averaged over about 0.1 eV, is 0.46 per eV per atom."]}, "run_times": {"this_calculation": ["VASP, optB88-vdW single point, 9 runs (light settings): from 17 s (4 atoms, 432 k-points) to 1.8 min (8 atoms, 256 k-points, spin-polarised) on 16 vCPUs, summing to 7.6 min.", "The learned potential PET-OMat, finite-difference Hessian to precondition DFT's relaxation, 2 runs (4 atoms): 9 to 10 s each on 4 vCPUs (Intel Xeon).", "VASP, optB88-vdW relaxation, 2 runs (4 atoms, 3 steps): 52 s (7×7×7 k-mesh) and 77 s (2,000 k-points) on 16 vCPUs (AMD EPYC).", "VASP, optB88-vdW single point with band energies (4 atoms, 9×9×9 k-mesh, bands at 72 k-points): 44 s on 16 vCPUs (AMD EPYC).", "Together these used 2.8 vCPU-hours."]}}